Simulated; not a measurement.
{"series": "A molecule breaks one of a surface atom's bonds (the etchant: HCl; the proton's relay: H₂O; the surface: α-cristobalite SiO₂(101) with 4.9 Cl per nm²; the site: 1; the atom's end groups at first: Cl; the kind of bond: one to the solid; the earlier steps' gas: HCl)", "what_changes": "the number of earlier steps on that atom", "about": "These values are gathered from the members' own records, and the series may have further members that aren't given here. A pair of members is compared in the methods that have both. The methods disagree on it if two put it in opposite orders, each by more than any stated margin, and it's otherwise too close to tell if one is within that margin. Signs are counted likewise. A percentage is null where the mean size is within the margin. Agreement between methods doesn't show that they're right.", "quantities": [{"quantity": "the barrier from the lowest earlier minimum on the surface to the saddle, in eV", "methods_and_checks": ["Plane-wave PAW DFT on slabs in VASP 6.6.1, with no zero-point terms. A learned potential proposed the structures, r²SCAN+rVV10 converged them, and any other method is a single point on those. Where 17 saddles from the same search were set against experiments, mostly for small molecules on silicon and metals, r²SCAN+rVV10's energy from the gas was off by 0.38 eV on average (70% of their mean size), and too low in 16. Against seven measured activation energies of eliminations from silanes, halodisilanes and germanes in the gas, r²SCAN+rVV10 with zero-point terms was off by 0.18 eV on average (8%), and missed our mark on the changes between like reactions (0.28 eV off, or about 100% of their mean size). On those molecules ωB97M-V (7%) and CCSD(T) (5%) met our marks. The highest step of one atom's removal didn't predict the measured activation energies of eight whole etches of Si and SiO₂, and missed our mark. Three of those, all by halogens or their atoms, had a stage for which no path to a stable product was found, and the other five were off by 0.8 eV on average (about 80%). These checks, and any counts of repeated searches, are from calculations in our DFT code, another code. The quickest 26 of 28 steps that were searched afresh in both codes had the same sort of outcome, though in one a search found only a part of the path. Their r²SCAN+rVV10 barriers and other energies differed by a mean 0.018 eV (under 2%), and by at most 0.05 eV but for two reaction energies (0.13 and 0.28 eV), whose searches probably found different products. The other 2 weren't compared. RPBE has no dispersion term, so can put a state that dispersion binds, as it does a large adsorbed molecule, far too high. The methods' agreement is therefore also counted without it. A value “on a cluster” is a hybrid's on the slab, corrected to the named method on a cluster that is cut from it, and so isn't independent of that hybrid's."], "members": [{"member": "0, (*O)₃SiCl, bond to *O (a back bond)", "r²SCAN+rVV10": 1.54, "CCSD(T) on a cluster": 1.7, "HSE06-D3(BJ)": 1.56, "rev-vdW-DF2": 1.52, "RPBE": 2.1, "ωB97M-V on a cluster": 1.58}, {"member": "1, (*O)₂SiCl₂, bond to *O (a back bond)", "r²SCAN+rVV10": 1.51, "CCSD(T) on a cluster": 1.84, "HSE06-D3(BJ)": 1.62, "rev-vdW-DF2": 1.46, "RPBE": 2.15, "ωB97M-V on a cluster": 1.7}, {"member": "2, (*O)SiCl₃, bond to *O (a back bond)", "r²SCAN+rVV10": 1.56, "CCSD(T) on a cluster": 1.81, "HSE06-D3(BJ)": 1.64, "rev-vdW-DF2": 1.5, "RPBE": 2.08, "ωB97M-V on a cluster": 1.64}], "agreement": {"margin": 0.03, "all methods but CCSD(T) on a cluster and RPBE and ωB97M-V on a cluster": {"on_each_member's_sign": {"agree": 3, "disagree": 0}, "on_each_pair's_order": {"agree": 0, "disagree": 1, "too_close_to_tell": 2}}, "all methods": {"on_each_member's_sign": {"agree": 3, "disagree": 0}, "on_each_pair's_order": {"agree": 0, "disagree": 2, "too_close_to_tell": 1}}, "HSE06-D3(BJ) against r²SCAN+rVV10": {"on_each_member's_sign": {"agree": 3, "disagree": 0}, "on_each_pair's_order": {"agree": 0, "disagree": 0, "too_close_to_tell": 3}, "mean_difference": 0.07, "mean_absolute_difference_as_percent_of_the_mean_size": 4.6, "mean_absolute_difference_in_changes_between_members_as_percent_of_their_mean_size": 180.0}, "rev-vdW-DF2 against r²SCAN+rVV10": {"on_each_member's_sign": {"agree": 3, "disagree": 0}, "on_each_pair's_order": {"agree": 1, "disagree": 0, "too_close_to_tell": 2}, "mean_difference": -0.0433, "mean_absolute_difference_as_percent_of_the_mean_size": 2.8, "mean_absolute_difference_in_changes_between_members_as_percent_of_their_mean_size": 80.0}, "CCSD(T) on a cluster against r²SCAN+rVV10": {"on_each_member's_sign": {"agree": 3, "disagree": 0}, "on_each_pair's_order": {"agree": 0, "disagree": 0, "too_close_to_tell": 3}, "mean_difference": 0.247, "mean_absolute_difference_as_percent_of_the_mean_size": 16.1, "mean_absolute_difference_in_changes_between_members_as_percent_of_their_mean_size": 340.0}, "RPBE against r²SCAN+rVV10": {"on_each_member's_sign": {"agree": 3, "disagree": 0}, "on_each_pair's_order": {"agree": 0, "disagree": 1, "too_close_to_tell": 2}, "mean_difference": 0.573, "mean_absolute_difference_as_percent_of_the_mean_size": 37.3, "mean_absolute_difference_in_changes_between_members_as_percent_of_their_mean_size": 240.0}, "ωB97M-V on a cluster against r²SCAN+rVV10": {"on_each_member's_sign": {"agree": 3, "disagree": 0}, "on_each_pair's_order": {"agree": 0, "disagree": 1, "too_close_to_tell": 2}, "mean_difference": 0.103, "mean_absolute_difference_as_percent_of_the_mean_size": 6.7, "mean_absolute_difference_in_changes_between_members_as_percent_of_their_mean_size": 300.0}}}, {"quantity": "the largest rise on the whole way from the reactants to the products, any desorption included, in eV", "methods_and_checks": ["Plane-wave PAW DFT on slabs in VASP 6.6.1, with no zero-point terms. A learned potential proposed the structures, r²SCAN+rVV10 converged them, and any other method is a single point on those. Where 17 saddles from the same search were set against experiments, mostly for small molecules on silicon and metals, r²SCAN+rVV10's energy from the gas was off by 0.38 eV on average (70% of their mean size), and too low in 16. Against seven measured activation energies of eliminations from silanes, halodisilanes and germanes in the gas, r²SCAN+rVV10 with zero-point terms was off by 0.18 eV on average (8%), and missed our mark on the changes between like reactions (0.28 eV off, or about 100% of their mean size). On those molecules ωB97M-V (7%) and CCSD(T) (5%) met our marks. The highest step of one atom's removal didn't predict the measured activation energies of eight whole etches of Si and SiO₂, and missed our mark. Three of those, all by halogens or their atoms, had a stage for which no path to a stable product was found, and the other five were off by 0.8 eV on average (about 80%). These checks, and any counts of repeated searches, are from calculations in our DFT code, another code. The quickest 26 of 28 steps that were searched afresh in both codes had the same sort of outcome, though in one a search found only a part of the path. Their r²SCAN+rVV10 barriers and other energies differed by a mean 0.018 eV (under 2%), and by at most 0.05 eV but for two reaction energies (0.13 and 0.28 eV), whose searches probably found different products. The other 2 weren't compared. RPBE has no dispersion term, so can put a state that dispersion binds, as it does a large adsorbed molecule, far too high. The methods' agreement is therefore also counted without it. A value “on a cluster” is a hybrid's on the slab, corrected to the named method on a cluster that is cut from it, and so isn't independent of that hybrid's."], "members": [{"member": "0, (*O)₃SiCl, bond to *O (a back bond)", "note": "It includes the relay's own desorption. In r²SCAN+rVV10 its surface after the step lies 1.04 eV above the lowest product found, so a better way to the gas may need up to that much less.", "r²SCAN+rVV10": 1.9, "CCSD(T) on a cluster": 1.94, "HSE06-D3(BJ)": 1.86, "rev-vdW-DF2": 1.86, "RPBE": 2.12, "ωB97M-V on a cluster": 1.89}, {"member": "1, (*O)₂SiCl₂, bond to *O (a back bond)", "r²SCAN+rVV10": 1.51, "CCSD(T) on a cluster": 1.84, "HSE06-D3(BJ)": 1.62, "rev-vdW-DF2": 1.46, "RPBE": 2.19, "ωB97M-V on a cluster": 1.7}, {"member": "2, (*O)SiCl₃, bond to *O (a back bond)", "r²SCAN+rVV10": 1.56, "CCSD(T) on a cluster": 1.81, "HSE06-D3(BJ)": 1.64, "rev-vdW-DF2": 1.5, "RPBE": 2.26, "ωB97M-V on a cluster": 1.64}], "agreement": {"margin": 0.03, "all methods but CCSD(T) on a cluster and RPBE and ωB97M-V on a cluster": {"on_each_member's_sign": {"agree": 3, "disagree": 0}, "on_each_pair's_order": {"agree": 2, "disagree": 0, "too_close_to_tell": 1}}, "all methods": {"on_each_member's_sign": {"agree": 3, "disagree": 0}, "on_each_pair's_order": {"agree": 0, "disagree": 3}}, "HSE06-D3(BJ) against r²SCAN+rVV10": {"on_each_member's_sign": {"agree": 3, "disagree": 0}, "on_each_pair's_order": {"agree": 2, "disagree": 0, "too_close_to_tell": 1}, "mean_difference": 0.05, "mean_absolute_difference_as_percent_of_the_mean_size": 4.6, "mean_absolute_difference_in_changes_between_members_as_percent_of_their_mean_size": 38.5}, "rev-vdW-DF2 against r²SCAN+rVV10": {"on_each_member's_sign": {"agree": 3, "disagree": 0}, "on_each_pair's_order": {"agree": 3, "disagree": 0}, "mean_difference": -0.05, "mean_absolute_difference_as_percent_of_the_mean_size": 3.0, "mean_absolute_difference_in_changes_between_members_as_percent_of_their_mean_size": 5.1}, "CCSD(T) on a cluster against r²SCAN+rVV10": {"on_each_member's_sign": {"agree": 3, "disagree": 0}, "on_each_pair's_order": {"agree": 2, "disagree": 0, "too_close_to_tell": 1}, "mean_difference": 0.207, "mean_absolute_difference_as_percent_of_the_mean_size": 12.5, "mean_absolute_difference_in_changes_between_members_as_percent_of_their_mean_size": 74.4}, "RPBE against r²SCAN+rVV10": {"on_each_member's_sign": {"agree": 3, "disagree": 0}, "on_each_pair's_order": {"agree": 1, "disagree": 2}, "mean_difference": 0.533, "mean_absolute_difference_as_percent_of_the_mean_size": 32.2, "mean_absolute_difference_in_changes_between_members_as_percent_of_their_mean_size": 123.1}, "ωB97M-V on a cluster against r²SCAN+rVV10": {"on_each_member's_sign": {"agree": 3, "disagree": 0}, "on_each_pair's_order": {"agree": 2, "disagree": 1}, "mean_difference": 0.0867, "mean_absolute_difference_as_percent_of_the_mean_size": 5.6, "mean_absolute_difference_in_changes_between_members_as_percent_of_their_mean_size": 51.3}}}, {"quantity": "the saddle's energy from the gas, in eV", "methods_and_checks": ["Plane-wave PAW DFT on slabs in VASP 6.6.1, with no zero-point terms. A learned potential proposed the structures, r²SCAN+rVV10 converged them, and any other method is a single point on those. Where 17 saddles from the same search were set against experiments, mostly for small molecules on silicon and metals, r²SCAN+rVV10's energy from the gas was off by 0.38 eV on average (70% of their mean size), and too low in 16. Against seven measured activation energies of eliminations from silanes, halodisilanes and germanes in the gas, r²SCAN+rVV10 with zero-point terms was off by 0.18 eV on average (8%), and missed our mark on the changes between like reactions (0.28 eV off, or about 100% of their mean size). On those molecules ωB97M-V (7%) and CCSD(T) (5%) met our marks. The highest step of one atom's removal didn't predict the measured activation energies of eight whole etches of Si and SiO₂, and missed our mark. Three of those, all by halogens or their atoms, had a stage for which no path to a stable product was found, and the other five were off by 0.8 eV on average (about 80%). These checks, and any counts of repeated searches, are from calculations in our DFT code, another code. The quickest 26 of 28 steps that were searched afresh in both codes had the same sort of outcome, though in one a search found only a part of the path. Their r²SCAN+rVV10 barriers and other energies differed by a mean 0.018 eV (under 2%), and by at most 0.05 eV but for two reaction energies (0.13 and 0.28 eV), whose searches probably found different products. The other 2 weren't compared. RPBE has no dispersion term, so can put a state that dispersion binds, as it does a large adsorbed molecule, far too high. The methods' agreement is therefore also counted without it. A value “on a cluster” is a hybrid's on the slab, corrected to the named method on a cluster that is cut from it, and so isn't independent of that hybrid's."], "members": [{"member": "0, (*O)₃SiCl, bond to *O (a back bond)", "r²SCAN+rVV10": 0.87, "CCSD(T) on a cluster": 1.16, "HSE06-D3(BJ)": 0.95, "rev-vdW-DF2": 0.93, "RPBE": 2.12, "ωB97M-V on a cluster": 0.99}, {"member": "1, (*O)₂SiCl₂, bond to *O (a back bond)", "r²SCAN+rVV10": 0.85, "CCSD(T) on a cluster": 1.33, "HSE06-D3(BJ)": 1.02, "rev-vdW-DF2": 0.87, "RPBE": 2.19, "ωB97M-V on a cluster": 1.16}, {"member": "2, (*O)SiCl₃, bond to *O (a back bond)", "r²SCAN+rVV10": 0.85, "CCSD(T) on a cluster": 1.26, "HSE06-D3(BJ)": 1.01, "rev-vdW-DF2": 0.87, "RPBE": 2.26, "ωB97M-V on a cluster": 1.05}], "agreement": {"margin": 0.03, "all methods but CCSD(T) on a cluster and RPBE and ωB97M-V on a cluster": {"on_each_member's_sign": {"agree": 3, "disagree": 0}, "on_each_pair's_order": {"agree": 0, "disagree": 2, "too_close_to_tell": 1}}, "all methods": {"on_each_member's_sign": {"agree": 3, "disagree": 0}, "on_each_pair's_order": {"agree": 0, "disagree": 3}}, "HSE06-D3(BJ) against r²SCAN+rVV10": {"on_each_member's_sign": {"agree": 3, "disagree": 0}, "on_each_pair's_order": {"agree": 0, "disagree": 0, "too_close_to_tell": 3}, "mean_difference": 0.137, "mean_absolute_difference_as_percent_of_the_mean_size": 16.0, "mean_absolute_difference_in_changes_between_members_as_percent_of_their_mean_size": null}, "rev-vdW-DF2 against r²SCAN+rVV10": {"on_each_member's_sign": {"agree": 3, "disagree": 0}, "on_each_pair's_order": {"agree": 0, "disagree": 0, "too_close_to_tell": 3}, "mean_difference": 0.0333, "mean_absolute_difference_as_percent_of_the_mean_size": 3.9, "mean_absolute_difference_in_changes_between_members_as_percent_of_their_mean_size": null}, "CCSD(T) on a cluster against r²SCAN+rVV10": {"on_each_member's_sign": {"agree": 3, "disagree": 0}, "on_each_pair's_order": {"agree": 0, "disagree": 0, "too_close_to_tell": 3}, "mean_difference": 0.393, "mean_absolute_difference_as_percent_of_the_mean_size": 45.9, "mean_absolute_difference_in_changes_between_members_as_percent_of_their_mean_size": null}, "RPBE against r²SCAN+rVV10": {"on_each_member's_sign": {"agree": 3, "disagree": 0}, "on_each_pair's_order": {"agree": 0, "disagree": 0, "too_close_to_tell": 3}, "mean_difference": 1.33, "mean_absolute_difference_as_percent_of_the_mean_size": 155.6, "mean_absolute_difference_in_changes_between_members_as_percent_of_their_mean_size": null}, "ωB97M-V on a cluster against r²SCAN+rVV10": {"on_each_member's_sign": {"agree": 3, "disagree": 0}, "on_each_pair's_order": {"agree": 0, "disagree": 0, "too_close_to_tell": 3}, "mean_difference": 0.21, "mean_absolute_difference_as_percent_of_the_mean_size": 24.5, "mean_absolute_difference_in_changes_between_members_as_percent_of_their_mean_size": null}}}, {"quantity": "the adsorption energy, in eV", "methods_and_checks": ["Plane-wave PAW DFT on slabs in VASP 6.6.1, with no zero-point terms. A learned potential proposed the structures, r²SCAN+rVV10 converged them, and any other method is a single point on those. Where 17 saddles from the same search were set against experiments, mostly for small molecules on silicon and metals, r²SCAN+rVV10's energy from the gas was off by 0.38 eV on average (70% of their mean size), and too low in 16. Against seven measured activation energies of eliminations from silanes, halodisilanes and germanes in the gas, r²SCAN+rVV10 with zero-point terms was off by 0.18 eV on average (8%), and missed our mark on the changes between like reactions (0.28 eV off, or about 100% of their mean size). On those molecules ωB97M-V (7%) and CCSD(T) (5%) met our marks. The highest step of one atom's removal didn't predict the measured activation energies of eight whole etches of Si and SiO₂, and missed our mark. Three of those, all by halogens or their atoms, had a stage for which no path to a stable product was found, and the other five were off by 0.8 eV on average (about 80%). These checks, and any counts of repeated searches, are from calculations in our DFT code, another code. The quickest 26 of 28 steps that were searched afresh in both codes had the same sort of outcome, though in one a search found only a part of the path. Their r²SCAN+rVV10 barriers and other energies differed by a mean 0.018 eV (under 2%), and by at most 0.05 eV but for two reaction energies (0.13 and 0.28 eV), whose searches probably found different products. The other 2 weren't compared. RPBE has no dispersion term, so can put a state that dispersion binds, as it does a large adsorbed molecule, far too high. The methods' agreement is therefore also counted without it. A value “on a cluster” is a hybrid's on the slab, corrected to the named method on a cluster that is cut from it, and so isn't independent of that hybrid's."], "members": [{"member": "0, (*O)₃SiCl, bond to *O (a back bond)", "r²SCAN+rVV10": -0.66, "CCSD(T) on a cluster": -0.54, "HSE06-D3(BJ)": -0.61, "rev-vdW-DF2": -0.59, "RPBE": 0.01, "ωB97M-V on a cluster": -0.58}, {"member": "1, (*O)₂SiCl₂, bond to *O (a back bond)", "r²SCAN+rVV10": -0.66, "CCSD(T) on a cluster": -0.5, "HSE06-D3(BJ)": -0.61, "rev-vdW-DF2": -0.59, "RPBE": 0.04, "ωB97M-V on a cluster": -0.55}, {"member": "2, (*O)SiCl₃, bond to *O (a back bond)", "r²SCAN+rVV10": -0.71, "CCSD(T) on a cluster": -0.55, "HSE06-D3(BJ)": -0.62, "rev-vdW-DF2": -0.63, "RPBE": 0.19, "ωB97M-V on a cluster": -0.58}], "agreement": {"margin": 0.03, "all methods but CCSD(T) on a cluster and RPBE and ωB97M-V on a cluster": {"on_each_member's_sign": {"agree": 3, "disagree": 0}, "on_each_pair's_order": {"agree": 0, "disagree": 0, "too_close_to_tell": 3}}, "all methods": {"on_each_member's_sign": {"agree": 0, "disagree": 2, "too_close_to_tell": 1}, "on_each_pair's_order": {"agree": 0, "disagree": 2, "too_close_to_tell": 1}}, "HSE06-D3(BJ) against r²SCAN+rVV10": {"on_each_member's_sign": {"agree": 3, "disagree": 0}, "on_each_pair's_order": {"agree": 0, "disagree": 0, "too_close_to_tell": 3}, "mean_difference": 0.0633, "mean_absolute_difference_as_percent_of_the_mean_size": 9.4, "mean_absolute_difference_in_changes_between_members_as_percent_of_their_mean_size": 80.0}, "rev-vdW-DF2 against r²SCAN+rVV10": {"on_each_member's_sign": {"agree": 3, "disagree": 0}, "on_each_pair's_order": {"agree": 2, "disagree": 0, "too_close_to_tell": 1}, "mean_difference": 0.0733, "mean_absolute_difference_as_percent_of_the_mean_size": 10.8, "mean_absolute_difference_in_changes_between_members_as_percent_of_their_mean_size": 20.0}, "CCSD(T) on a cluster against r²SCAN+rVV10": {"on_each_member's_sign": {"agree": 3, "disagree": 0}, "on_each_pair's_order": {"agree": 1, "disagree": 0, "too_close_to_tell": 2}, "mean_difference": 0.147, "mean_absolute_difference_as_percent_of_the_mean_size": 21.7, "mean_absolute_difference_in_changes_between_members_as_percent_of_their_mean_size": 80.0}, "RPBE against r²SCAN+rVV10": {"on_each_member's_sign": {"agree": 0, "disagree": 2, "too_close_to_tell": 1}, "on_each_pair's_order": {"agree": 0, "disagree": 2, "too_close_to_tell": 1}, "mean_difference": 0.757, "mean_absolute_difference_as_percent_of_the_mean_size": 111.8, "mean_absolute_difference_in_changes_between_members_as_percent_of_their_mean_size": 460.0}, "ωB97M-V on a cluster against r²SCAN+rVV10": {"on_each_member's_sign": {"agree": 3, "disagree": 0}, "on_each_pair's_order": {"agree": 0, "disagree": 0, "too_close_to_tell": 3}, "mean_difference": 0.107, "mean_absolute_difference_as_percent_of_the_mean_size": 15.8, "mean_absolute_difference_in_changes_between_members_as_percent_of_their_mean_size": 100.0}}}, {"quantity": "the reaction energy, in eV", "methods_and_checks": ["Plane-wave PAW DFT on slabs in VASP 6.6.1, with no zero-point terms. A learned potential proposed the structures, r²SCAN+rVV10 converged them, and any other method is a single point on those. Where 17 saddles from the same search were set against experiments, mostly for small molecules on silicon and metals, r²SCAN+rVV10's energy from the gas was off by 0.38 eV on average (70% of their mean size), and too low in 16. Against seven measured activation energies of eliminations from silanes, halodisilanes and germanes in the gas, r²SCAN+rVV10 with zero-point terms was off by 0.18 eV on average (8%), and missed our mark on the changes between like reactions (0.28 eV off, or about 100% of their mean size). On those molecules ωB97M-V (7%) and CCSD(T) (5%) met our marks. The highest step of one atom's removal didn't predict the measured activation energies of eight whole etches of Si and SiO₂, and missed our mark. Three of those, all by halogens or their atoms, had a stage for which no path to a stable product was found, and the other five were off by 0.8 eV on average (about 80%). These checks, and any counts of repeated searches, are from calculations in our DFT code, another code. The quickest 26 of 28 steps that were searched afresh in both codes had the same sort of outcome, though in one a search found only a part of the path. Their r²SCAN+rVV10 barriers and other energies differed by a mean 0.018 eV (under 2%), and by at most 0.05 eV but for two reaction energies (0.13 and 0.28 eV), whose searches probably found different products. The other 2 weren't compared. RPBE has no dispersion term, so can put a state that dispersion binds, as it does a large adsorbed molecule, far too high. The methods' agreement is therefore also counted without it. A value “on a cluster” is a hybrid's on the slab, corrected to the named method on a cluster that is cut from it, and so isn't independent of that hybrid's."], "members": [{"member": "0, (*O)₃SiCl, bond to *O (a back bond)", "note": "It's to the lowest product found, which is at another bond or site than the path. The path's own is +1.24 eV in r²SCAN+rVV10.", "r²SCAN+rVV10": 0.2, "HSE06-D3(BJ)": 0.25, "rev-vdW-DF2": 0.2, "RPBE": 0.73}, {"member": "1, (*O)₂SiCl₂, bond to *O (a back bond)", "note": "It's to the lowest product found, which is at another bond or site than the path. The path's own is +0.81 eV in r²SCAN+rVV10.", "r²SCAN+rVV10": -0.02, "HSE06-D3(BJ)": -0.01, "rev-vdW-DF2": -0.03, "RPBE": 0.29}, {"member": "2, (*O)SiCl₃, bond to *O (a back bond)", "r²SCAN+rVV10": 0.4, "CCSD(T) on a cluster": 0.55, "HSE06-D3(BJ)": 0.44, "rev-vdW-DF2": 0.35, "RPBE": -0.55, "ωB97M-V on a cluster": 0.49}], "agreement": {"margin": 0.03, "all methods but RPBE and CCSD(T) on a cluster and ωB97M-V on a cluster": {"on_each_member's_sign": {"agree": 2, "disagree": 0, "too_close_to_tell": 1}, "on_each_pair's_order": {"agree": 3, "disagree": 0}}, "all methods": {"on_each_member's_sign": {"agree": 1, "disagree": 1, "too_close_to_tell": 1}, "on_each_pair's_order": {"agree": 1, "disagree": 2}}, "HSE06-D3(BJ) against r²SCAN+rVV10": {"on_each_member's_sign": {"agree": 2, "disagree": 0, "too_close_to_tell": 1}, "on_each_pair's_order": {"agree": 3, "disagree": 0}, "mean_difference": 0.0333, "mean_absolute_difference_as_percent_of_the_mean_size": 16.1, "mean_absolute_difference_in_changes_between_members_as_percent_of_their_mean_size": 9.5}, "rev-vdW-DF2 against r²SCAN+rVV10": {"on_each_member's_sign": {"agree": 2, "disagree": 0, "too_close_to_tell": 1}, "on_each_pair's_order": {"agree": 3, "disagree": 0}, "mean_difference": -0.02, "mean_absolute_difference_as_percent_of_the_mean_size": 9.7, "mean_absolute_difference_in_changes_between_members_as_percent_of_their_mean_size": 11.9}, "RPBE against r²SCAN+rVV10": {"on_each_member's_sign": {"agree": 1, "disagree": 1, "too_close_to_tell": 1}, "on_each_pair's_order": {"agree": 1, "disagree": 2}, "mean_difference": -0.0367, "mean_absolute_difference_as_percent_of_the_mean_size": 288.7, "mean_absolute_difference_in_changes_between_members_as_percent_of_their_mean_size": 352.4}}}]}